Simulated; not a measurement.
{"formula": "Ba4CaMg3", "space_group": "Pmmm", "property": "phonon-limited electrical resistivity", "method": {"name": "Harmonic phonons and their coupling to the electrons by linear response in r²SCAN, without spin–orbit coupling, and then the Boltzmann equation, whose result our own script scales to the converged plasma energy", "program": "dft", "known_error": "In our tests it gave 0.35 to 1.6 times the measured resistivities of 37 compounds, and typically 0.85 times."}, "notes": ["Ba and Ca are ordered here on sites with like surroundings, over which a real sample may mix them at random. The resistivity is the ordered model's. Scattering by disorder is left out, and can far outweigh the phonons', so the disordered alloy's may be many times higher.", "The mesh of phonons stands for a supercell 15 Å wide. The electrons' smearing of 0.4 eV, with which the phonons were calculated, can hide a weak charge-density wave. For the sums over the Fermi surface, the phonons and their coupling were interpolated onto a much denser mesh.", "The resistivity that is given without an axis is the inverse of the conductivity's mean over directions, the mean free path is a mean too, and the plasma energy a root mean square.", "In our tests on 20 superconductors, λ in r²SCAN was typically 1.5 times the value inferred from experiment."], "caution": "Some of these results are doubtful; see the notes after them.", "structure": {"cell": {"a": 4.502, "b": 6.3, "c": 12.626}, "sites": [["Ba", "1a", 0, 0, 0], ["Ba", "1c", 0, 0, 0.5], ["Ba", "2r", 0, 0.5, 0.2652], ["Ca", "1f", 0.5, 0.5, 0], ["Mg", "1h", 0.5, 0.5, 0.5], ["Mg", "2s", 0.5, 0, 0.2406]], "relaxed_in": "r²SCAN", "starting_structure": "a calculated one from the Alexandria database"}, "values": {"resistivity_300K_microohm_cm": 80, "resistivity_by_axis_300K_microohm_cm": {"a": 64, "b": 83, "c": 100}, "resistivity_rise_300K_percent_per_K": 0.34, "resistivity_77K_microohm_cm": 18, "resistivity_of_8nm_wire_along_best_of_three_axes_300K_microohm_cm": 79, "current_weighted_mean_free_path_300K_nm": 3.7, "drude_lifetime_300K_fs": 9.0, "electronic_thermal_conductivity_by_wiedemann_franz_300K_W_per_m_K": 9.1, "plasma_energy_eV": 2.6, "plasma_energy_by_axis_eV": {"a": 3.0, "b": 2.5, "c": 2.3}, "root_mean_square_fermi_speed_1e6_m_per_s": 0.36, "states_of_both_spins_at_fermi_level_per_eV_per_atom": 0.91, "electron_phonon_coupling_lambda": 0.41, "transport_electron_phonon_coupling": 0.42, "phonon_energy_below_which_half_of_the_transport_coupling_lies_meV": 7.1, "phonon_energy_below_which_half_of_the_resistivity_at_77K_lies_meV": 6.4}, "ground_state": {"method": "r²SCAN", "program": "dft", "energy_above_hull_meV_per_atom": 54, "magnetic_order": "none"}, "notes_on_the_results": {"notes": ["The density of states is averaged over much less than 0.1 eV, and a mean over that range differs from it.", "In μΩ cm, the resistivity is 1207 times the transport coupling, λ_tr, over the square of the plasma energy in eV, times 0.99 for how fully 300 K excites the phonons, and times 1.08 for the rest: the current favours the states that scatter least, and the bands change within kT of the Fermi level. The rise with temperature and the value at 77 K are by Ziman's formula, which at 77 K lay 10 to 80% above the full Boltzmann equation in our tests.", "The wire is a square one along a, the best of three directions at right angles, whose walls scatter every electron diffusely. Wires in other directions may differ: in our two tests on cubic metals, they gave up to 7% more in NiAl, and about twice as much in ReO₃.", "The mean free path isn't scaled to the converged plasma energy, and its convergence with the mesh for the Fermi surface wasn't checked. With an eighth of the points on the mesh for the Fermi surface, the resistivity comes out within 1%, and the wire's differs by 2%. The full mesh's density of states is within 3% of the converged one. There were 2 runs, in which the phonons' mesh, the k-points and the Fermi surface's mesh stood for supercells of the following widths. At 13, 38 and 101 Å, the softest phonons depended much on their interpolation, and λ was 0.41. The run at 15, 31 and 93 Å gave this result. At q = (0, 0, 0.5), q = (0, 0.5, 0.5), q = (0.5, 0, 0.5) and q = (0.5, 0.5, 0.5) in the reciprocal axes of the cell that is given, where a distortion would double the primitive cell, the phonons are merely interpolated, so an instability there could be missed."]}, "run_times": {"this_property": ["r²SCAN single point (8 atoms, 30 k-points): 9 s on 4 vCPUs (Intel Xeon).", "r²SCAN relaxation, 2 runs (8 atoms, 4 steps): 11 s (96 k-points) and 32 s (252 k-points) on 16 vCPUs (Intel Xeon).", "r²SCAN DFPT electron–phonon coupling with its ground state, Boltzmann resistivity and Eliashberg equations, 2 runs (8 atoms): 23 min (64 k-points, 8-point q-mesh, 1,728-point fine k- and q-mesh) and 26 min (162 k-points, 6-point q-mesh, 3,072-point fine k- and q-mesh) on 60 vCPUs (Intel Xeon).", "Together these used 49 vCPU-hours."]}}